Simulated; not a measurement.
{"formula": "Cr4SnS8", "space_group": "F-43m", "property": "refractive index and optical absorption", "method": {"name": "r²SCAN by independent particles, moved to HSE06's gap, without excitons, local fields, phonons or spin–orbit coupling", "program": "dft", "known_error": "We have no test on magnets, and in our tests on 54 other crystals with direct gaps over 1.2 eV, it missed the refractive index measured below the gap by 3% on average."}, "notes": ["In a magnet one shift for all transitions is crude, and those within an ion's own shell, which colour many such crystals, are missing. Its magnetic order, with its orbitals, has less symmetry than the given structure, and so adds to any difference between polarisations. Domains, or warmth, would average that part out.", "HSE06 can open a false gap in a magnetic chalcogenide, pnictide or intermetallic compound of V, Cr, Fe, Co or Ni that is really a metal, or make a real gap far too wide: in one of our tests three times the measured one.", "The onsets share the error of HSE06's gap. In our tests on 44 magnetic insulators of 3d metals, HSE06 missed the measured gap, mostly an edge of absorption, by 0.7 eV on average, and was usually too wide.", "The remaining notes are on the crystal's structure and ground state.", "r²SCAN can choose the wrong magnetic order, or give one to a crystal that really has none."], "caution": "Some of these results are doubtful; see the notes after them.", "structure": {"cell": {"a": 10.074}, "sites": [["Cr", "16e", 0.3849, 0.3849, 0.3849], ["Sn", "4a", 0, 0, 0], ["S", "16e", 0.1388, 0.1388, 0.1388], ["S", "16e", 0.6169, 0.6169, 0.6169]], "relaxed_in": "r²SCAN", "starting_structure": "a calculated one from the Alexandria database"}, "values": {"refractive_index_at_long_wavelengths": 3.04, "electronic_permittivity": 9.22, "refractive_index_at_589_nm": 3.08, "abbe_number": null, "onset_of_direct_absorption_at_1_per_μm_eV": 1.02, "onset_above_band_gap_eV": 0.12, "onset_of_direct_absorption_at_10_per_μm_eV": 1.86, "direct_absorption_at_589_nm_per_μm": 15, "efficiency_of_an_ideal_solar_cell_0.5_μm_thick_by_direct_absorption_percent": 25.7}, "ground_state": {"method": "r²SCAN", "program": "dft", "energy_above_hull_meV_per_atom": 16, "magnetic_order": "antiferromagnetic"}, "notes_on_the_results": {"notes": ["Every transition is moved up by 0.39 eV, which makes the least direct gap 0.90 eV, as in HSE06. That is also its band gap.", "The transition across r²SCAN's least direct gap is weak: its Kane energy 2|p|²/m is 0.13 eV, as a mean over polarisations. The first transition at that point whose mean Kane energy is 1 eV or more lies 2.06 eV higher.", "Some polarisation reaches 1 per μm at 1.02 eV, and at 1.32 eV all of them do, a spread of 0.30 eV.", "Up to 8 eV, the mean ε₂, smoothed by 0.1 eV, has peaks of 4.8 at 2.0 eV and 11 at 4.4 eV.", "Light of 589 nm lies above the direct gap, so the index there is the real part of a complex one, which we haven't tested and which can change fast with the wavelength. The mean index doesn't rise from 656 nm to 486, where it is 3.67 and 3.33, so it has no Abbe number.", "Sunlight (AM1.5G) offers 52.1 mA/cm² above the band gap of 0.90 eV, of which a film 500 nm thick on a mirror, with no reflection at its front, absorbs 45.4. With only the radiative loss of a perfect absorber with that gap, a film's efficiency would be 25.7%.", "The order of its spins splits polarisations that the given structure makes alike, so the spread of the onsets is unsure, and the birefringence may owe something to that order.", "The remaining notes are on the crystal's structure and ground state.", "In its magnetic order, a distortion strains the crystal by up to 0.7% and shifts atoms by up to 0.06 Å, which is averaged out in the structure that is given.", "Without a U, the gap in r²SCAN of a compound with moments on an open d shell can be several times too narrow."]}, "run_times": {"this_property": ["HSE06 single point with band energies (26 atoms, 16 k-points, bands at 3 k-points, spin-polarised): 75 s on 16 vCPUs (AMD EPYC).", "HSE06 single point with band energies (26 atoms, 16 k-points, bands at 3 k-points, spin-polarised): 44 s on 32 vCPUs (AMD EPYC).", "PBEsol+U single point, 6 runs (26 atoms, 4 k-points, spin-polarised): 6 to 10 s each on 4 vCPUs (AMD EPYC), summing to 53 s.", "PBEsol+U search for the lowest filling of the orbitals (26 atoms, 4 k-points, spin-polarised, light settings): 11 s on 4 vCPUs (AMD EPYC).", "r²SCAN single point with independent-particle optics (26 atoms, 256 k-points, 257 bands, k·p interpolation between the k-points, spin-polarised): 3.1 min on 16 vCPUs (AMD EPYC).", "r²SCAN single point with independent-particle optics (26 atoms, 256 k-points, 1 k-point for the optics, 76 empty bands, spin-polarised): 70 s on 16 vCPUs (AMD EPYC).", "Together these used 1.9 vCPU-hours."]}}